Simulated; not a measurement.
{"formula": "PdPt2Cu9", "space_group": "P4/mmm", "property": "orbital make-up of the electronic states", "method": {"name": "r²SCAN, with Löwdin's projections of the states", "program": "our DFT code", "known_error": "In our tests on 61 crystals, our DFT code and VASP agreed within 0.05 eV on a centre and 1 point on a share nine times in ten, but another choice of orbitals often changes a share by 10 to 60% of itself, and typically moves a centre by 0.1 eV, or by 0.3 for an early metal's d and 0.7 for a metal's p."}, "notes": ["Our DFT code projects the states on free atoms' orbitals, made orthogonal by Löwdin's method, and our own script averages over energy, so counts and shares are approximate.", "A shell's centre is the mean energy of the middle 80% of its filled states, over all its element's atoms, and its marks are the means around their 10% and 90% points. Its count includes its share of the bonds, so a formally empty shell has one too.", "Energies are from the Fermi level, and states are counted down to −12 eV. A shell may have gaps between its marks, so its centre is a mean and needn't be a level. Weight in a distant band can pull a mark far out, and the centre too.", "Densities of states are of both spins, and are converged to about 5%, except beside narrow peaks and in dips. Those at the Fermi level are averaged over about 0.1 eV, so beside a steep edge they take in its tail.", "These states are calculated without spin–orbit coupling, which would split Pt 5d."], "caution": "Some of these results are doubtful; see the notes after them.", "values": {"filled_shells": {"Pd 4d": {"electrons_per_atom": 9.5, "centre_eV": -2.95, "lower_mark_eV": -4.9, "upper_mark_eV": -1.0}, "Pt 5d": {"electrons_per_atom": 9.3, "centre_eV": -3.15, "lower_mark_eV": -5.3, "upper_mark_eV": -0.8}, "Cu 3d": {"electrons_per_atom": 9.8, "centre_eV": -2.49, "lower_mark_eV": -4.3, "upper_mark_eV": -1.1}}, "states_at_the_fermi_level_per_eV_per_atom": 0.38, "mean_states_per_eV_per_atom_in_ranges_from_the_fermi_level": {"−1.5 to 0 eV": 1.53, "−0.3 to 0 eV": 0.47, "0 to 0.3 eV": 0.3, "0 to 1.5 eV": 0.22}, "shares_at_the_fermi_level_percent": {"Cu 3d": 36, "Pt 5d": 11, "Pd 4d": 4, "the rest": 49}, "states_at_the_fermi_level_per_eV_per_atom_of_its_element": {"Pd 4d": 0.17, "Pt 5d": 0.25, "Cu 3d": 0.18}}, "structure": {"cell": {"a": 3.681, "c": 11.034}, "sites": [["Pd", "1a", 0, 0, 0], ["Pt", "2g", 0, 0, 0.333], ["Cu", "1c", 0.5, 0.5, 0], ["Cu", "2e", 0, 0.5, 0.5], ["Cu", "2h", 0.5, 0.5, 0.3326], ["Cu", "4i", 0, 0.5, 0.1662]], "relaxed_in": "r²SCAN", "starting_structure": "a calculated one from the Alexandria database"}, "ground_state": {"method": "r²SCAN", "program": "our DFT code", "energy_above_hull_meV_per_atom": 2, "magnetic_order": "none"}, "notes_on_the_results": {"notes": ["Within 1.5 eV of the Fermi level the density of states, per eV and atom and averaged over about 0.1 eV, is highest (3.21) at −1.40 eV. Within 1.5 eV of the Fermi level it is lowest (0.17) at +0.85 eV.", "The rest of the states lies in shells that aren't named, such as most elements' outer s, or in no orbital, as between the atoms. At the Fermi level it is so large that the named shells are a poor description. Most metals' empty p shells aren't projected on, so their neighbours' counts and shares take in part of that weight."]}, "run_times": {"this_property": ["Our DFT code, r²SCAN single point with density of states (12 atoms, 400 k-points, 1,944-point k-mesh for the density of states): 29 s on 16 vCPUs (AMD EPYC)."]}}